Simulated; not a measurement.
{"property": "hyperfine couplings of a paramagnetic defect, as ESR and ENDOR would see them", "host": "hexagonal La₂O₃", "formula": "La2O3", "defect": "vanadium (V, which isn't a vacancy) on a site of La", "symbol": "V_La", "charge": -2, "spin_S": "2", "method": "Every coupling is calculated by DFT, and not measured, in the plane-wave PAW program VASP 6.6.1 (a patched build), with the tensors as in Szász, Hornos, Marsman and Gali (Phys. Rev. B 88, 075202). Each is under its method's name: the screened hybrid HSE06; DD-PBE0, an unscreened hybrid with a share of 1/ε∞ = 0.225 of exact exchange (with ε∞ from r²SCAN in our DFT code); the meta-GGA r²SCAN; or the GGA PBEsol. With less exact exchange a trapped carrier tends to spread further. The cell has 120 sites, on r²SCAN's lattice from our DFT code, with the Γ point alone, a cutoff of 400 eV and the PAW files La_GW, O and V_pv. The starting structure and the spin came from an earlier search over sites, shapes and spins, in r²SCAN and HSE06 in our DFT code. HSE06 relaxed it at that spin, aiming at forces under 0.05 eV/Å. Each method was then made self-consistent at that one structure and spin, from HSE06's orbitals. The contact term includes VASP's perturbative term for the core's polarisation at O and V, which VASP finds with a GGA's potential in every method. It leaves out the frozen core's polarisation at La. No quadrupole coupling is given for La, as the field gradient there depends too much on the PAW file or on spin–orbit coupling. No zero-field splitting is given, since this method can't give one for spins on heavier atoms or on separate anions. The calculation is scalar-relativistic, with no spin–orbit coupling, and so has no g shift and no orbital term. It has no vibrations either. Nuclear spins, moments and abundances are from EasySpin's table, after Stone (IAEA INDC(NDS)-0658 and 0650). For V the quadrupole moment is from Stone's later table (INDC(NDS)-0833).", "lab_check": "For transition-metal guests' own nuclei, the method missed its check against 28 measured couplings: HSE06's median error in a coupling's size was 39%, with 8 within 30%. DD-PBE0's was 39%, r²SCAN's 51% and PBEsol's 48%. Even the 16 d³ and d⁵ ions of V to Fe, which have little orbital moment, were all too small in size in HSE06, by 30 to 57%. The 5 d⁷ and d⁸ ions of Co, Ni and Cu, whose orbital term is left out, were all too large, by 15 to 216%. For nuclei other than transition-metal guests' own, the method passed its check against 73 measured couplings of 45 centres: HSE06's median error in a coupling's size was 7%, with 65 within 30%. DD-PBE0's was 7%, r²SCAN's 10% and PBEsol's 19%. HSE06's median error in 16 measured quadrupole couplings' sizes was 8%, and 58 of 71 centres had the point group of their source's model. Signs weren't checked, and many of the measured values were read from abstracts or from others' tables. Another 8 measured centres have no finished calculation.", "known_error": "In tests in HSE06 on a few centres, the largest coupling of the atom with the most spin changed by up to 7% in a cell twice as large (5 centres, in SiC, AlN, Si₃N₄ and HfO₂), by up to 3% with a higher cutoff and finer grids (9 centres), and by under 1% when relaxed further (10). In the first two of those tests, weaker couplings changed by up to 11% and 6%. All of those were at the Γ point. For five more centres in smaller cells of InGaZnO₄, In₂O₃ and ZnO, three of them at a mean-value point, the higher cutoff and finer grids changed none by over 4%. In narrower gaps the spin reaches further, and the errors are larger: for Se⁺ in Si, in PBEsol, 512 sites on a mesh changed the nearest Si's coupling by about 20%, and a weaker one by over a factor of two. Each PAW file was tested on a few small radicals or free ions, against all-electron X2C in PySCF in the same functional, with the coupling's operator by our own code. Each isotope below has VASP's error in a for the worst test with s-like spin, and for the worst with pure p or d spin, whose a comes from polarisation alone, where there was such a test. Those errors are percentages of the all-electron HSE06 value, and a positive one lies on the side away from zero. With p or d spin, much of r²SCAN's and PBEsol's difference from HSE06 in a is this error in the core's treatment, so b and the atoms' spins compare the functionals more fairly. The field gradients weren't tested in that way. Quadrupole couplings of B, Zn, Ga, Ge and In may be somewhat off. Searching 47 defects again, with three times the random moves, found a state that was over 0.1 eV lower at 5 of their 154 stable charges (3%), all in oxides.", "definitions": "Couplings are for H = S·A·I, with the state's whole spin S, and include the sign of the isotope's magnetic moment. The isotropic part a is the contact term. The axial part b is half of the dipolar principal value of largest size, so an axial tensor has a + 2b along its axis and a − b across it. At g = 2, 28.0 MHz splits a line by 1 mT. Vzz is the electric field gradient's principal value of largest size, and η is |Vxx − Vyy|/|Vzz|. In the methods other than HSE06, b and Vzz are from the principal values whose axes lie nearest to HSE06's. An atom's spin is the net spin, in electrons, of all the space that is nearer to it than to any other atom, so a vacancy's is shared among its neighbours. The parts by angular momentum are those within its PAW sphere, which misses much of a diffuse orbital and can take in some of a neighbour's. Places are in Å from the defect's middle. They and the axes are in the Cartesian frame of the primitive cell below. A small v is a vacancy.", "notes": ["Another state, with S = 1, was relaxed too, and in HSE06 lies 0.20 eV above this one.", "Spin lies in the d shell of V. Except in high-spin d⁵ and octahedral d³, the missing orbital term can change its couplings by up to a factor of three, or even their sign."], "structure_in_HSE06": {"in_words": "One V lies between the sites, with 4 O at 2.09 to 2.32 Å and 2 La at 3.15 Å. A 7-fold site of La is empty, 1.07 Å from the V.", "atoms_as_element_x_y_z_spin": ["V 0.42 -0.24 -0.23 3.25", "O 1.61 1.47 -0.39 0.08", "O -0.46 -2.13 -0.40 0.08", "O -0.38 0.23 -2.17 0.06", "O 1.61 -0.93 1.64 0.05", "O -2.55 1.45 -0.43 0.01", "O -0.43 2.83 1.88 0.01", "O -2.67 -1.08 1.87 0.01", "La 1.58 -3.14 0.19 0.07", "La 3.51 0.20 0.19 0.07", "La -0.40 -2.02 -2.83 0.03", "La 1.56 1.37 -2.83 0.03", "O -0.45 0.25 3.83 0.01", "La 1.49 1.40 3.15 0.01", "O 3.61 -2.08 -0.46 0.04", "La -0.48 -2.01 3.16 0.01", "La -2.35 1.34 -2.76 0.01", "La -2.40 1.39 3.19 0.00", "O 3.56 0.25 -2.24 0.04", "O 1.57 -3.20 -2.26 0.04"]}, "spin_on_all_atoms_by_element": {"HSE06": {"La": 0.28, "O": 0.47, "V": 3.25}, "DD-PBE0": {"La": 0.28, "O": 0.47, "V": 3.24}, "r²SCAN": {"La": 0.34, "O": 0.47, "V": 3.19}, "PBEsol": {"La": 0.41, "O": 0.5, "V": 3.09}}, "isotopes": {"⁵¹V": {"I": "7/2", "γ/2π_MHz/T": 11.213, "Q_barn": -0.052, "natural_abundance_percent": 99.75, "tests_on_radicals": {"with pure d spin": {"all_electron_a_in_HSE06_MHz": -278, "VASP's_error_percent": {"HSE06": 1, "PBEsol": 5}}}}, "¹³⁹La": {"I": "7/2", "γ/2π_MHz/T": 6.061, "Q_barn": 0.2, "natural_abundance_percent": 99.91, "tests_on_radicals": {"with pure d spin": "none", "with s-like spin": {"all_electron_a_in_HSE06_MHz": 2920, "VASP's_error_percent": {"HSE06": -8, "r²SCAN": -11, "PBEsol": -17}}, "VASP's_error_in_b_in_HSE06_percent": -2}}, "¹⁷O": {"I": "5/2", "γ/2π_MHz/T": -5.774, "Q_barn": -0.0256, "natural_abundance_percent": 0.038, "tests_on_radicals": {"with s-like spin": {"all_electron_a_in_HSE06_MHz": -275, "VASP's_error_percent": {"HSE06": 3, "r²SCAN": 15, "PBEsol": 6}}, "with pure p spin": {"all_electron_a_in_HSE06_MHz": -58.8, "VASP's_error_percent": {"HSE06": 5, "r²SCAN": 69, "PBEsol": 19}}, "VASP's_error_in_b_in_HSE06_percent": 2}}}, "about_the_shells": "No symmetry was imposed on the runs. The approximate point group has those of the crystal's operations that keep the nearby atoms within 0.07 Å (0.2 Å in a flexible network, if its bonds match), and the main spins and their couplings within 15%, in HSE06 or on a mesh if one was run. Spins and tensors are averaged over it, since the supercell and its k-point often have less symmetry than the defect. Where they split like nuclei by more than that, the group found is too low. A shell is the nuclei of one element that lie about as far from the defect's middle and whose principal values match within about 5% of the largest, by symmetry or by chance. Its values are their mean, and its place, neighbours and axis are those of one of them. Only the defect's own atoms, those with the most spin and the most strongly coupled are given, and none that lies nearly as close to the defect's image in the next cell. The values are for one frozen structure, whose spin can be gathered on fewer atoms than ESR finds. A real centre that hops or tunnels between like distortions shows their average, and one on another of the host's sites may differ.", "approximate_point_group": "Cs", "shells": [{"nucleus": "⁵¹V", "count": 1, "role": "the defect's own and the one with the most spin in HSE06", "place_Å": "0.42 -0.24 -0.23", "neighbours": "4 O at 2.09 to 2.32 Å and 2 La at 3.15 Å", "spin_on_each_atom": {"HSE06": 3.249, "DD-PBE0": 3.239, "r²SCAN": 3.191, "PBEsol": 3.093}, "spin_in_its_sphere_in_HSE06": {"s": 0.053, "p": 0.023, "d": 2.837}, "isotropic_a_MHz": {"HSE06": 46.5, "DD-PBE0": 46.1, "PBEsol": 57.1}, "core's_part_of_a_in_HSE06_MHz": -186, "axial_b_MHz": {"HSE06": 5.99, "DD-PBE0": 6.2, "r²SCAN": 6.93, "PBEsol": 8.76}, "principal_values_in_HSE06_MHz": [58.5, 43.6, 37.4], "axis_of_b_in_HSE06": "0.75 -0.43 -0.50", "quadrupole_coupling_eQVzz/h_MHz": {"HSE06": -10.1, "DD-PBE0": -9.94, "r²SCAN": -9.51, "PBEsol": -8.4}, "η_in_HSE06": 0.94}, {"nucleus": "¹³⁹La", "count": 2, "place_Å": "1.58 -3.14 0.19", "from_the_nearest_atom_with_the_most_spin_Å": 3.15, "neighbours": "7 O at 2.35 to 2.84 Å and 1 V at 3.15 Å", "spin_on_each_atom": {"HSE06": 0.074, "DD-PBE0": 0.075, "r²SCAN": 0.083, "PBEsol": 0.092}, "spin_in_its_sphere_in_HSE06": {"s": 0.001, "p": 0.004, "d": 0.029, "f": 0.012}, "isotropic_a_MHz": {"HSE06": 6.5, "DD-PBE0": 6.3, "r²SCAN": 7.97, "PBEsol": 6.88}, "axial_b_MHz": {"HSE06": 2.5, "DD-PBE0": 2.56, "r²SCAN": 2.56, "PBEsol": 2.66}, "principal_values_in_HSE06_MHz": [11.5, 4.22, 3.77], "axis_of_b_in_HSE06": "-0.06 0.94 -0.35"}, {"nucleus": "¹³⁹La", "count": 1, "place_Å": "-2.35 1.34 -2.76", "from_the_nearest_atom_with_the_most_spin_Å": 4.07, "neighbours": "7 O at 2.33 to 2.87 Å", "spin_on_each_atom": {"HSE06": 0.005, "DD-PBE0": 0.006, "r²SCAN": 0.008, "PBEsol": 0.011}, "spin_in_its_sphere_in_HSE06": {"d": 0.003, "f": 0.001}, "isotropic_a_MHz": {"HSE06": 3.41, "DD-PBE0": 3.44, "r²SCAN": 3.5, "PBEsol": 3.39}, "axial_b_MHz": {"HSE06": -0.17, "DD-PBE0": -0.17, "r²SCAN": -0.17, "PBEsol": -0.21}, "principal_values_in_HSE06_MHz": [3.73, 3.42, 3.07]}, {"nucleus": "¹³⁹La", "count": 2, "place_Å": "1.55 -5.45 -2.88", "from_the_nearest_atom_with_the_most_spin_Å": 5.96, "neighbours": "7 O at 2.33 to 2.73 Å", "spin_on_each_atom": {"HSE06": 0.002, "DD-PBE0": 0.002, "r²SCAN": 0.003, "PBEsol": 0.003}, "spin_in_its_sphere_in_HSE06": {"d": 0.001, "f": 0.001}, "isotropic_a_MHz": {"HSE06": 2.91, "DD-PBE0": 2.96, "r²SCAN": 3.04, "PBEsol": 2.84}, "axial_b_MHz": {"HSE06": 0.13, "DD-PBE0": 0.13, "r²SCAN": 0.15, "PBEsol": 0.12}, "principal_values_in_HSE06_MHz": [3.17, 2.81, 2.76], "axis_of_b_in_HSE06": "-0.04 0.91 0.41"}, {"nucleus": "¹⁷O", "count": 2, "place_Å": "-0.46 -2.13 -0.40", "from_the_nearest_atom_with_the_most_spin_Å": 2.09, "neighbours": "1 V at 2.09 Å and 3 La at 2.29 to 2.44 Å", "spin_on_each_atom": {"HSE06": 0.08, "DD-PBE0": 0.081, "r²SCAN": 0.08, "PBEsol": 0.085}, "spin_in_its_sphere_in_HSE06": {"s": -0.001, "p": 0.012}, "isotropic_a_MHz": {"HSE06": 0.93, "DD-PBE0": 0.89, "r²SCAN": -0.88, "PBEsol": 1.47}, "core's_part_of_a_in_HSE06_MHz": 0.64, "axial_b_MHz": {"HSE06": 0.95, "DD-PBE0": 0.96, "r²SCAN": 0.99, "PBEsol": 1.05}, "principal_values_in_HSE06_MHz": [2.84, -0.85, 0.79], "quadrupole_coupling_eQVzz/h_MHz": {"HSE06": 1.13, "DD-PBE0": 1.14, "r²SCAN": 1.16, "PBEsol": 1.23}, "η_in_HSE06": 0.95}, {"nucleus": "¹³⁹La", "count": 2, "place_Å": "-2.41 -3.15 0.22", "from_the_nearest_atom_with_the_most_spin_Å": 4.08, "neighbours": "7 O at 2.29 to 2.79 Å", "spin_on_each_atom": {"HSE06": 0.007, "DD-PBE0": 0.008, "r²SCAN": 0.012, "PBEsol": 0.016}, "spin_in_its_sphere_in_HSE06": {"d": 0.005, "f": 0.002}, "isotropic_a_MHz": {"HSE06": 2.1, "DD-PBE0": 2.08, "r²SCAN": 1.98, "PBEsol": 1.98}, "axial_b_MHz": {"HSE06": 0.2, "DD-PBE0": 0.2, "r²SCAN": 0.2, "PBEsol": 0.28}, "principal_values_in_HSE06_MHz": [2.5, 1.99, 1.81], "axis_of_b_in_HSE06": "0.65 0.76 -0.08"}, {"nucleus": "¹⁷O", "count": 3, "place_Å": "3.61 -2.08 -0.46", "from_the_nearest_atom_with_the_most_spin_Å": 3.68, "neighbours": "4 La at 2.33 to 2.41 Å", "spin_on_each_atom": {"HSE06": 0.041, "DD-PBE0": 0.04, "r²SCAN": 0.038, "PBEsol": 0.035}, "spin_in_its_sphere_in_HSE06": {"p": 0.012}, "isotropic_a_MHz": {"HSE06": -0.85, "DD-PBE0": -0.82, "r²SCAN": -1.12, "PBEsol": -0.41}, "core's_part_of_a_in_HSE06_MHz": 0.51, "axial_b_MHz": {"HSE06": -0.76, "DD-PBE0": -0.76, "r²SCAN": -0.82, "PBEsol": -0.62}, "principal_values_in_HSE06_MHz": [-2.36, -0.12, -0.07], "axis_of_b_in_HSE06": "0.84 -0.48 0.25", "quadrupole_coupling_eQVzz/h_MHz": {"HSE06": 0.65, "DD-PBE0": 0.64, "r²SCAN": 0.6, "PBEsol": 0.54}, "η_in_HSE06": 0.96}, {"nucleus": "¹⁷O", "count": 1, "place_Å": "-0.38 0.23 -2.17", "from_the_nearest_atom_with_the_most_spin_Å": 2.16, "neighbours": "1 V at 2.16 Å and 3 La at 2.33 to 2.34 Å", "spin_on_each_atom": {"HSE06": 0.065, "DD-PBE0": 0.065, "r²SCAN": 0.062, "PBEsol": 0.063}, "spin_in_its_sphere_in_HSE06": {"s": -0.001, "p": 0.005}, "isotropic_a_MHz": {"HSE06": 0.7, "DD-PBE0": 0.67, "r²SCAN": -0.59, "PBEsol": 1.26}, "core's_part_of_a_in_HSE06_MHz": 0.33, "axial_b_MHz": {"HSE06": -0.79, "DD-PBE0": -0.79, "r²SCAN": -0.87, "PBEsol": -0.77}, "principal_values_in_HSE06_MHz": [2.13, -0.87, 0.84], "quadrupole_coupling_eQVzz/h_MHz": {"HSE06": -1.45, "DD-PBE0": -1.48, "r²SCAN": -1.49, "PBEsol": -1.74}, "η_in_HSE06": 0.0}], "agreement_between_methods": {"about": "Each is against HSE06. The overlap is 1 − Σ|s − s′|/Σ(|s| + |s′|) over all atoms, and is 1 where their spins are the same. The counts and the mean are over the shells above that have a principal value of 5 MHz or more in HSE06, and the mean is of the changes' sizes, in the principal value whose axis lies nearest to that of HSE06's largest. DD-PBE0 has nearly HSE06's share of exact exchange in this host, so their agreement is little test.", "DD-PBE0": {"overlap_of_the_atoms'_spins": 1.0, "shells_with_the_same_sign_of_a": "2 of 2", "same_strongest_shell": true, "mean_change_in_the_largest_principal_value_percent": 0}, "r²SCAN": {"overlap_of_the_atoms'_spins": 0.98, "shells_with_the_same_sign_of_a": "2 of 2", "same_strongest_shell": true, "mean_change_in_the_largest_principal_value_percent": 41}, "PBEsol": {"overlap_of_the_atoms'_spins": 0.96, "shells_with_the_same_sign_of_a": "2 of 2", "same_strongest_shell": true, "mean_change_in_the_largest_principal_value_percent": 17}}, "host_crystal": {"space_group": "P-3m1", "primitive_cell_Å": ["3.9352 0.0000 0.0000", "-1.9676 3.4080 0.0000", "0.0000 0.0000 6.1270"], "supercell_matrix": [[2, 4, 0], [2, -2, 0], [-1, -2, -2]], "nearest_image_Å": 13.6}, "run_times": ["a rough start in PBEsol or PBEsol+U, an HSE06 relaxation, and the couplings in HSE06 and then in the three other methods, in VASP (120 atoms): 18,889 s on 16 vCPUs (AMD EPYC).", "a rough start in PBEsol or PBEsol+U and an HSE06 relaxation of the other state, in VASP (120 atoms): 13,116 s on 16 vCPUs (AMD EPYC)."]}